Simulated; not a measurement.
{"formula": "Sr2Ag4ZnIn3", "space_group": "P-4m2", "property": "orbital make-up of the electronic states", "method": {"name": "r²SCAN, with Löwdin's projections of the states", "program": "our DFT code", "known_error": "In our tests on 61 crystals, our DFT code and VASP agreed within 0.05 eV on a centre and 1 point on a share nine times in ten, but another choice of orbitals often changes a share by 10 to 60% of itself, and typically moves a centre by 0.1 eV, or by 0.3 for an early metal's d and 0.7 for a metal's p."}, "notes": ["Our DFT code projects the states on free atoms' orbitals, made orthogonal by Löwdin's method, and our own script averages over energy, so counts and shares are approximate.", "A shell's centre is the mean energy of the middle 80% of its filled states, over all its element's atoms, and its marks are the means around their 10% and 90% points. Its count includes its share of the bonds, so a formally empty shell has one too.", "In our tests against measurement (in arXiv:1505.05245 and arXiv:2007.11150), r²SCAN put the d states of Zn and Cd 1.6 to 3.2 eV too high.", "Energies are from the Fermi level, and states are counted down to −12 eV, or −17 for Zn 3d, In 5s and In 5p. A shell may have gaps between its marks, so its centre is a mean and needn't be a level. Weight in a distant band can pull a mark far out, and the centre too.", "Densities of states are of both spins, and are converged to about 5%, except beside narrow peaks and in dips. Those at the Fermi level are averaged over about 0.1 eV, so beside a steep edge they take in its tail.", "The rest of the states lies in shells that aren't named, such as most elements' outer s, or in no orbital, as between the atoms. Most metals' empty p shells aren't projected on, so their neighbours' counts and shares take in part of that weight.", "The empty d shell of Sr is projected on for the shares, and not for the counts.", "The d shell of Sr is wide enough to take in part of the neighbours' states, so its weight at the Fermi level can be too high.", "These states are calculated without spin–orbit coupling, which would split In 5p."], "structure": {"cell": {"a": 4.653, "c": 11.375}, "sites": [["Sr", "2g", 0, 0.5, 0.2528], ["Ag", "1a", 0, 0, 0], ["Ag", "1b", 0.5, 0.5, 0], ["Ag", "2g", 0, 0.5, 0.6262], ["Zn", "1c", 0.5, 0.5, 0.5], ["In", "1d", 0, 0, 0.5], ["In", "2g", 0, 0.5, 0.8668]], "relaxed_in": "r²SCAN", "starting_structure": "a calculated one from the Alexandria database"}, "values": {"filled_shells": {"Ag 4d": {"electrons_per_atom": 9.8, "centre_eV": -5.09, "lower_mark_eV": -5.8, "upper_mark_eV": -4.4}, "Zn 3d": {"electrons_per_atom": 10.0, "centre_eV": -7.42, "lower_mark_eV": -7.5, "upper_mark_eV": -7.1}, "In 5s": {"electrons_per_atom": 1.5, "centre_eV": -5.56, "lower_mark_eV": -7.5, "upper_mark_eV": -1.6}, "In 5p": {"electrons_per_atom": 2.8, "centre_eV": -2.09, "lower_mark_eV": -5.4, "upper_mark_eV": -0.3}}, "states_at_the_fermi_level_per_eV_per_atom": 0.56, "mean_states_per_eV_per_atom_in_ranges_from_the_fermi_level": {"−1.5 to 0 eV": 0.43, "−0.3 to 0 eV": 0.52, "0 to 0.3 eV": 0.51, "0 to 1.5 eV": 0.41}, "shares_at_the_fermi_level_percent": {"In 5p": 49, "Sr 4d": 26, "Ag 4d": 5, "In 5s": 3, "the rest": 17}, "states_at_the_fermi_level_per_eV_per_atom_of_its_element": {"Sr 4d": 0.72, "Ag 4d": 0.065, "Zn 3d": 0.006, "In 5s": 0.051, "In 5p": 0.91}}, "ground_state": {"method": "r²SCAN", "program": "our DFT code", "energy_above_hull_meV_per_atom": 68, "magnetic_order": "none"}, "notes_on_the_results": {"notes": ["Within 1.5 eV of the Fermi level the density of states, per eV and atom and averaged over about 0.1 eV, is highest (0.56) at the Fermi level. Within 1.5 eV of the Fermi level it is lowest (0.30) at the lower end of that range."]}, "run_times": {"this_property": ["Our DFT code, r²SCAN single point with density of states, 2 runs (10 atoms, 192 k-points, 1,176-point k-mesh for the density of states): 33 to 35 s each on 16 vCPUs (AMD EPYC).", "Of these, the runs added for the analysis of the shells (methods run: r²SCAN) used 9.3 vCPU-minutes.", "Of these, the runs added for the analysis of the Fermi level (methods run: r²SCAN) used 8.8 vCPU-minutes.", "A calculation may also rest on runs that weren't added for it."]}}